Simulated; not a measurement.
{"step": "Hf(MeCp)(CH3)* → Hf(CH3)* + (MeCp)*", "abbreviations": {"MeCp": "methylcyclopentadienyl, C6H7"}, "face": "HfSi(210)", "about": "Part of a network of reactions for the thermal atomic layer deposition of HfSi on itself. The slab was cut from the crystal at rev-vdW-DF2's lattice (a = 6.878, b = 3.778, c = 5.234 Å), and is 6.0 Å thick, with its lowest 42% of atoms held and Si outermost. In rev-vdW-DF2 it had the lowest surface energy of 39 endings of 9 low-index faces that aren't polar, each in its smallest cell, at chemical potentials midway between those of the film's equilibria with its two neighbouring solids. In rev-vdW-DF2's tests of this slab with Cl, CO and an adatom, a finer k-mesh than the energies' moved an energy of adsorption by up to 0.004 eV (0.2%), a wider cell (where the site was the same) by 0.009 eV (0.5%), and more held layers by 0.07 eV (4.1%), where the percentages are of those energies' mean size.", "method": "Plane-wave PAW DFT in our DFT code. rev-vdW-DF2 made the structures and vibrations, from starts that learned potentials proposed, and r²SCAN+rVV10, optB88-vdW and RPBE are single points on those structures. optB88-vdW is close kin to rev-vdW-DF2, so their agreement shows little, and RPBE has no dispersion, so it binds large fragments too weakly. A star marks what is adsorbed. Each fragment is alone in its cell on a clean face, where a film that grows is crowded and rough. Energies are electronic, with no zero-point energy unless they say so. The slab is Hf24Si24, with its lowest 20 atoms held, in a cell of 1.07 nm² by 25 Å, with a dipole correction. Its k-mesh is 2×2 shifted for structures and 3×3 for energies, which are extrapolated from a Gaussian smearing of 0.2 eV. Each energy had a search for lower electronic states. rev-vdW-DF2's also tested for a magnet, and the other methods have spin only where it found one. Wavenumbers are with the slab held still, so by the reduced mass the stretch of a bond to one of its atoms is too low, by up to about half where that atom is much the lighter. Reactants and products are each at their lowest found, and apart, from runs that aren't among those timed here. Atoms count as bonded within 1.22 times the sum of their covalent radii plus 0.1 Å, and hollows of different stacking aren't told apart.", "search": "The learned potential PET-MAD began 32 scans, and refined the lowest, which it also tried at 24 other places. Another learned potential climbed from 32 copies of the lowest tops. DFT tried 2 of the lowest paths, and a lower one may exist. Moves between sites and conformers are taken to be faster than the step. One calculator jumped between all these structures, which is the likely cause of any warning on its trajectory's energy.", "known_errors": ["Against 15 barriers of small molecules on Ru, Rh, Ir and NiAl, derived from measurements (three are those of functionals that match molecular beams, one of them RPBE), the mean absolute error was 0.41 eV (46% of the mean size) in rev-vdW-DF2, 0.50 (55%) in r²SCAN+rVV10, 0.35 (39%) in optB88-vdW and 0.16 (18%) in RPBE. On average rev-vdW-DF2 put the 7 from the gas 0.56 eV (77%) too low, the 5 splittings on the surface 0.29 eV (31%) too low and the 3 recombinations 0.28 eV (22%) too high. In rev-vdW-DF2, 29 differences between them of over 0.2 eV (0.87 on average) were 58% off, and 86% had the right sign. So rev-vdW-DF2 missed our pass mark (0.2 eV and 25%, with differences under 50% off and 85% right in sign). RPBE met it. Trends between faces are barely tested. No measured case had a halogen, a precursor or a large ligand, or was on Mo or a silicide.", "In all 26 whole reactions that were checked against tabulated enthalpies (of metal halides, carbonyls and RuO₄), all four methods put the way from the gaseous precursor to the film too far uphill, by a mean 1.6 to 1.9 eV a molecule (47% to 57% of the mean size). Their spread doesn't show this error, and how it's shared among the steps is unknown.", "A random 162 steps were searched again on PET-MAD alone, about three times as hard and from another seed. In rev-vdW-DF2 its top was over 0.1 eV lower (about 14% of a typical barrier) in 24, and that much higher in 11. Only 10 of the lower ones were converged saddles that lead to the products, and those were at most 0.5 eV lower.", "As a test of the program alone, VASP made r²SCAN+rVV10 single points on the same structures for 1099 steps of smaller fragments without spin. Its barriers differed from our DFT code's by a mean 0.004 eV (0.6% of their mean size), and by at most 0.03."], "outcome": "The top is a saddle that was converged on DFT's forces, with a negative curvature along its mode. DFT relaxations from its two sides gave the structures before and after it. Those could stop at 0.05 eV/Å, so either may be a shelf and no true minimum.", "top_above_the_reactants_eV": {"rev-vdW-DF2": 2.22, "r²SCAN+rVV10": 2.47, "optB88-vdW": 2.15, "RPBE": 2.48, "range": "0.33 eV, 14% of their mean size (0.32 eV without RPBE)"}, "reaction_energy_eV": {"rev-vdW-DF2": 1.41, "r²SCAN+rVV10": 1.71, "optB88-vdW": 1.39, "RPBE": 1.61, "range": "0.32 eV, 21% of their mean size (0.32 eV without RPBE)", "signs": "agree"}, "rates": {"about": "By transition-state theory, at kT/h over the highest in free energy of the top and the two sides, with no tunnelling, diffusion or count of equivalent paths. Where two fragments meet, a constant is per site, and is to be multiplied by both coverages. The adsorbate's atoms vibrate harmonically on a rigid slab, with imaginary modes and those under 50 cm⁻¹ raised to that, which understates the entropy of what is loosely bound.", "°C": [200, 300, 400], "forward": {"rev-vdW-DF2_zero_point_change_to_the_top_eV": -0.07, "rev-vdW-DF2_prefactor_over_the_top_at_300_°C_per_s": "5.4e+12", "log10_rate_constant_per_s": {"rev-vdW-DF2": [-10.2, -6.2, -3.3], "r²SCAN+rVV10": [-12.9, -8.4, -5.2], "optB88-vdW": [-9.4, -5.5, -2.8], "RPBE": [-13.0, -8.5, -5.3], "range": [3.6, 3.0, 2.5], "range_without_RPBE": [3.5, 2.9, 2.4]}}, "backward": {"rev-vdW-DF2_zero_point_change_to_the_top_eV": -0.07, "rev-vdW-DF2_prefactor_over_the_top_at_300_°C_per_s": "5.8e+12", "log10_rate_constant_per_s": {"rev-vdW-DF2": [4.8, 6.2, 7.2], "r²SCAN+rVV10": [5.3, 6.7, 7.6], "optB88-vdW": [5.4, 6.7, 7.7], "RPBE": [4.2, 5.8, 6.8], "range": [1.2, 0.9, 0.9], "range_without_RPBE": [0.6, 0.5, 0.5]}}}, "in_rev-vdW-DF2": {"apart": {"Hf(MeCp)(CH3)*": "Hf to 3 Hf and 2 Si; C to 1 Hf (×2); H to 1 Hf", "Hf(CH3)*": "Hf to 4 Hf and 2 Si; C to 1 Hf", "(MeCp)*": "C to 1 Hf (×5)"}, "along_the_path": {"before": {"eV_against_the_top_on_the_structures_mesh": -2.11, "parting_Hf1–C15_Å": 2.48, "bonded": "Hf to 4 Hf and 2 Si; C to 1 Hf (×2); H to 1 Hf"}, "top": {"eV_against_the_top_on_the_structures_mesh": 0.0, "parting_Hf1–C15_Å": 2.54, "bonded": "Hf to 2 Hf and 2 Si; C to 1 Hf (×4)"}, "after": {"eV_against_the_top_on_the_structures_mesh": -0.76, "parting_Hf1–C15_Å": 4.1, "bonded": "Hf to 4 Hf and 2 Si; C to 1 Hf (×6)"}}, "at_the_top": {"bonds_to_the_slab_Å": {"Hf1–Si(s)": [2.6, 2.67], "Hf1–Hf(s)": [2.94, 3.27], "C2–Hf(s)": [2.52], "C10–Hf(s)": [2.65], "C11–Hf(s)": [2.51], "C13–Hf(s)": [2.8]}, "own_bonds_Å": {"Hf1–C2": 2.25, "C6–C10": 1.5, "C10–C11": 1.45, "C11–C13": 1.41, "Hf1–C15": 2.54, "C13–C15": 1.44, "Hf1–H16": 2.33, "C10–C17": 1.41, "C15–C17": 1.43}, "bader_charge_e": -0.13, "bader_charges_e": {"Hf1": 1.16, "C2": -0.61, "C6": 0.02, "C10": -0.13, "C11": -0.19, "C13": -0.11, "C15": -0.28, "C17": -0.1}, "work_function_eV": {"clean": 4.4, "with_it": 3.47}, "d_band_centre_of_the_bonded_atoms_when_clean_eV": 1.4, "largest_move_of_a_slab_atom_Å": 0.53, "wavenumbers_cm-1": "71i 50 63 73 85 130 132 138 153 170 212 252 287 293 323 338 505 529 569 588 616 661 738 800 825 855 908 952 986 1010 1022 1042 1157 1207 1215 1310 1326 1331 1355 1358 1386 1419 1441 1467 2773 2842 2860 2864 2903 2946 3005 3113 3122 3139", "structure_Å": "Hf1 0.00 0.00 1.49; C2 1.88 -1.05 2.15; H3 1.22 -1.76 2.71; H4 2.10 -0.18 2.81; H5 2.85 -1.59 2.06; C6 -5.21 -2.25 2.73; H7 -6.11 -2.11 2.11; H8 -4.79 -3.24 2.49; H9 -5.54 -2.27 3.78; C10 -4.20 -1.16 2.52; C11 -4.47 0.26 2.45; H12 -5.46 0.72 2.43; C13 -3.26 0.95 2.57; H14 -3.14 2.03 2.61; C15 -2.20 -0.01 2.75; H16 -1.33 0.23 3.39; C17 -2.81 -1.31 2.71; H18 -2.31 -2.26 2.84; Si(s) 0.75 0.66 -0.99; Hf(s) -0.81 -1.56 -0.87; Hf(s) 2.42 -1.29 -0.29; Si(s) -1.54 1.23 -0.20; Hf(s) -3.78 -0.22 0.09"}}, "run_times": ["a search for a fragment's poses with the learned potential PET-MAD (66 atoms): 1,089 s on 16 vCPUs (Intel Xeon).", "a search for a step's saddles with the learned potential PET-MAD (66 atoms): 1,407 s on 16 vCPUs (AMD EPYC).", "rev-vdW-DF2 search for a saddle and its ends in our DFT code, with the learned potential PET-MAD choosing the steps (66 atoms): 1,718 s on 16 vCPUs (Intel Xeon).", "rev-vdW-DF2 relaxation of a slab in our DFT code (48 atoms): 69 s on 16 vCPUs (Intel Xeon).", "rev-vdW-DF2 single point on a slab in our DFT code, with a search for lower electronic states, 3 runs (48 to 66 atoms): 46 to 220 s each on 16 vCPUs (AMD EPYC).", "r²SCAN+rVV10 single point on a slab in our DFT code, with a search for lower electronic states, 2 runs (48 to 66 atoms): 94 to 164 s each on 16 vCPUs (AMD EPYC).", "optB88-vdW single point on a slab in our DFT code, with a search for lower electronic states, 2 runs (48 to 66 atoms): 49 to 55 s each on 16 vCPUs (AMD EPYC, Intel Xeon).", "RPBE single point on a slab in our DFT code, with a search for lower electronic states, 2 runs (48 to 66 atoms): 33 to 38 s each on 16 vCPUs (AMD EPYC).", "searches for saddles and their ends with a learned potential, and not DFT (66 atoms): 34 s on one shared H100.", "rev-vdW-DF2 force constants of an adsorbate by finite differences in our DFT code, 3 runs (66 atoms): 492 to 902 s each on 16 vCPUs (AMD EPYC, Intel Xeon)."]}